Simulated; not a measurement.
{"formula": "CeNi2Ge2", "space_group": "I4/mmm", "property": "electric field gradients and quadrupole couplings", "method": {"name": "r²SCAN", "program": "our DFT code", "known_error": "In our tests on 74 crystals, none a known magnet or with a U, 83 quadrupole couplings lay typically 10% from the measured ones, but small ones can be far off, and in four salts with nearly degenerate d orbitals Fe's Mössbauer splittings were mostly 1.6 to 3 times too large."}, "notes": ["The gradients are for atoms at rest. Vzz is the tensor's principal value of largest size. A coupling is the size of eQVzz/h, for the isotope's tabulated quadrupole moment Q (Stone, IAEA, INDC(NDS)-0833, 2021).", "Spin–orbit coupling is left out, which can move the gradients at and beside Ce. In our tests it moved some heavy elements' by next to nothing, and Bi's in Bi₂Se₃ by over half.", "The gradient at Ni is less sure than the known error says. In our repeats of gradients over 0.3 × 10²¹ V/m² that passed our other checks, our DFT code's and VASP's sizes differed by over a quarter at 17 of 48 sites of Ni and 12 of 44 of Ir, against 4% of all others.", "The gradients are those of the magnetic state, whose order, uneven filling of the orbitals or slight distortion can give a site a gradient or an asymmetry that the structure's symmetry forbids. Where it makes a site's atoms differ, the largest is given. An NQR line leaves out the hyperfine field of that order, which would split it.", "The remaining notes are on the crystal's structure and ground state.", "A real form can lie above another if it is made at high pressure or temperature. DFT can also misrank two forms, as r²SCAN puts rutile above anatase, and hcp Co above bcc.", "r²SCAN leaves the 4f electron of trivalent Ce at the Fermi level, which can make an insulator a metal. A partly filled 4f shell has several states in r²SCAN, and a calculation can end in one that is up to 0.1 eV per atom above the lowest.", "r²SCAN can give a metal moments that are too large, or that the real one lacks, and can choose the wrong order."], "caution": "Some of these results are doubtful; see the notes after them.", "values": {"sites": {"Ce": {"Vzz_1e21_V_per_m2": null}, "Ni": {"Vzz_1e21_V_per_m2": 0.88, "asymmetry": 0.0, "isotope": "61Ni", "quadrupole_coupling_size_MHz": 3.45, "highest_NQR_line_MHz": 1.72}, "Ge": {"Vzz_1e21_V_per_m2": 8.45, "asymmetry": 0.0, "Vzz_axis": "along c (towards a neighbouring Ge)", "isotope": "73Ge", "quadrupole_coupling_size_MHz": 40.1, "highest_NQR_line_MHz": 6.68}}}, "structure": {"cell": {"a": 4.151, "c": 9.668}, "sites": [["Ce", "2a", 0, 0, 0], ["Ni", "4d", 0, 0.5, 0.25], ["Ge", "4e", 0, 0, 0.3668]], "relaxed_in": "r²SCAN", "starting_structure": "a calculated one from the Materials Project"}, "ground_state": {"method": "r²SCAN", "program": "our DFT code", "energy_above_hull_meV_per_atom": 18, "magnetic_order": "antiferromagnetic"}, "notes_on_the_results": {"notes": ["In 10²¹ V/m², Vzz comes out as −1.48 (asymmetry 0.00) at Ce. That isn't given as a value, since the f shell may be partly filled, and this calculation can't be relied on for which of its orbitals are filled.", "By Löwdin's projections, Ge's p orbital along the axis of Vzz holds 0.93 electrons, and the two across it 1.10 each on average. These counts move charge from anions to cations, so they compare only between sites with like neighbours, and to about 0.03 electron. In our tests an imbalance of under 0.2 electron followed the gradient poorly.", "At Ni, a coarser mesh of k-points may change the gradient by up to a quarter, or by 0.04 × 10²¹ V/m² where it is small.", "The remaining notes are on the crystal's structure and ground state.", "The crystal lies 18 meV per atom above another structure of this formula, one built by analogy with a form of CePt₂Ge₂, in space group P4/nmm."]}, "run_times": {"this_property": ["Our DFT code, r²SCAN single point with electric field gradients, 2 runs (10 atoms, spin-polarised): 69 s (1,152 k-points) and 98 s (2,352 k-points) on 16 vCPUs (AMD EPYC).", "Our DFT code, r²SCAN single point (10 atoms, 576 k-points, spin-polarised): 28 s on 16 vCPUs (AMD EPYC).", "Together these used 52 vCPU-minutes."]}}